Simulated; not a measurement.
{"formula": "GdGaO3", "space_group": "R-3c", "property": "band gap", "method": {"name": "HSE06, without phonons or spin–orbit coupling", "program": "dft", "known_error": "In our tests on crystals other than halides to which it gave 4 to 6 eV, HSE06 missed 14 measured band gaps by 0.4 eV on average, nearly always too narrow, and 28 edges of absorption by as much, either way."}, "notes": ["HSE06 with spin–orbit coupling isn't set up here for magnets.", "Coordinates of k are in the reciprocal axes of the conventional cell.", "The remaining notes are on the crystal's structure and ground state.", "r²SCAN can choose the wrong magnetic order, or give one to a crystal that really has none."], "caution": "The crystal's structure or ground state is in some doubt; see the notes after the results.", "structure": {"cell": {"a": 5.455, "c": 12.976}, "sites": [["Gd", "6a", 0, 0, 0.25], ["Ga", "6b", 0, 0, 0], ["O", "18e", 0.4154, 0, 0.25]], "relaxed_in": "r²SCAN", "starting_structure": "a calculated one from the Alexandria database"}, "values": {"band_gap_eV": 5.84, "gap_type": "direct", "valence_top_at": "Γ", "conduction_bottom_at": "Γ", "least_direct_gap_eV": 5.84, "band_gap_with_spin_orbit_eV": null}, "ground_state": {"method": "r²SCAN", "program": "dft", "energy_above_hull_meV_per_atom": 63, "band_gap_eV": 4.54, "magnetic_order": "antiferromagnetic"}, "notes_on_the_results": {"notes": ["The valence bands are as high at the zone-boundary point k = (0, 0.5, 1), to within 0.01 eV.", "The remaining notes are on the crystal's structure and ground state.", "Another structure of this formula, one from the Materials Project in space group Pnma, lies 38 meV per atom below the crystal."]}, "run_times": {"this_property": ["HSE06 single point with band energies (10 atoms, 4×4×4 k-mesh, bands at 2 k-points, spin-polarised): 34 s on 16 vCPUs (AMD EPYC)."]}}